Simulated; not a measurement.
{"material": "AuCu on GaN(10-10)", "family": "contacts to nitride semiconductors", "design": {"semiconductor": "GaN", "face": "(10-10)", "contact": "AuCu"}, "name": "AuCu on GaN(10-10)", "semiconductor": "GaN", "semiconductor_face": "(10-10)", "contact": "AuCu", "contact_structure": "relaxed from COD 9004223", "contact_space_group": "P4/mmm", "spin": "none, so any magnetic order is left out", "terminating_element": null, "segregated_element": null, "method": "Periodic cells of alternating semiconductor and contact, each with two interfaces and its own orientation of the contact, which takes the strain. The learned potential PET-MAD chose each cell's endings and arrangement. Our DFT code then relaxed all but the semiconductor's middle in r²SCAN (PAW, 480 eV). A barrier joins r²SCAN's Fermi level to the bulk's HSE06 band edges through the electrostatic potential in that middle, with spin–orbit coupling in the valence edge. It and the interface energy are means of the cell's two interfaces. The interface energy is against the bulk semiconductor and the strained contact, whose strain energy is the learned potential's, at the chemical potentials given, which are in the middle of any range that is left free, and against the pure element for any added atoms. That with no reservoir has each cell at the potentials that favour it least, of those that the two crystals allow. A relaxation has settled once its forces are under 0.12 eV/Å and the next step promises under 0.03 eV, or once they are under 0.35 eV/Å and two steps have gained under 0.03 eV.", "check_against_measurements": {"summary": "This method failed its comparison with measurements on such contacts. Against published electron barriers of 13 contacts on GaN and AlN, it was 1.16 eV off (root mean square), though studies of n-type and p-type layers differ by more than that among themselves. Within one study, the difference between two contacts was 1.00 eV off, which is worse than the 0.42 eV of predicting none. AlGaN₂, BN, most compounds and interface energies are unchecked. That comparison came before the search was made to favour stoichiometric faces, and a rerun of most of its cases was still worse than predicting none. The calculated gaps of GaN and AlN are 3.15 and 5.61 eV, against a measured 3.43 (Liu et al., MRS Proceedings) and 6.02 (Physical Review B 82, 075208, 2010). So these values are this method's, and aren't known to be a real contact's.", "properties": {}}, "notes": ["every interface is clean and at 0 K; the search lets the outer 3 to 4 Å of each crystal mix, which for a reactive metal can take up most or all of the contact, as that may be only 11 Å thick", "the search is short and can miss the lowest arrangement, and the barriers have no image lowering or band bending", "the k-mesh is shifted to leave out the zone's centre, so states at a band's very edge aren't sampled; a negative barrier means that the Fermi level lies in the band, and its size is rough", "VASP supplied the band edges' small steps from the k-mesh to the true extrema, and the spin–orbit shift", "in choosing the cells, any more or less N than a stoichiometric face has was priced at whichever end of the semiconductor's range of chemical potentials favours it least"], "electron_barrier_eV": 1.49, "hole_barrier_eV": 1.66, "hse06_band_gap_eV": 3.15, "interface_energy_J_per_m2": 1.62, "interface_energy_with_no_reservoir_J_per_m2": 1.65, "values_are": "means over the cells", "cells_without_a_result": 0, "barrier_standard_error_eV": 0.14, "barrier_standard_error_is": "from the 0.27 eV by which such a contact's cells usually scatter", "chemical_potentials_against_the_elements_eV": {"Ga": -0.65, "N": -0.65, "Au": -0.06, "Cu": -0.06}, "cells": [{"contact_face": "(110)", "contact_strains_percent": [-1.3, -5.7], "area_angstrom2": 66.2, "formula": "Au35Cu33Ga64N64", "electron_barrier_eV": 1.51, "hole_barrier_eV": 1.65, "interface_energy_J_per_m2": 1.53, "k_mesh": [6, 2, 1], "largest_force_eV_per_angstrom": 0.11, "relaxation_settled": true, "thickest_mixed_layer_angstrom": 0.0, "contact_atoms": 68, "contact_atoms_over_3.6_angstrom_from_the_semiconductors": 50, "structure_from_the_learned_potential": {"lattice_angstrom": [[0.0, 5.194, 0.0], [-12.754, 0.0, 0.0], [2.061, -0.723, 37.558]], "species": ["Cu", "Cu", "Au", "Cu", "Au", "Au", "Cu", "Cu", "Au", "Au", "Cu", "Cu", "Au", "Au", "Au", "Au", "Cu", "Au", "Cu", "Ga", "N", "N", "N", "Ga", "Ga", "N", "Ga", "Ga", "Ga", "Ga", "N", "N", "Ga", "N", "N", "Ga", "Ga", "N", "N", "Ga", "N", "Ga", "N", "N", "N", "N", "N", "Ga", "Ga", "Ga", "Ga", "Ga", "N", "Ga", "N", "Ga", "N", "Ga", "N", "Ga", "N", "Ga", "N", "Ga", "N", "Ga", "N", "Ga", "N", "Ga", "N", "Ga", "N", "Ga", "N", "Ga", "N", "Ga", "N", "Ga", "N", "Ga", "N", "Ga", "N", "Ga", "N", "Ga", "N", "Ga", "N", "Ga", "N", "Ga", "N", "Ga", "N", "Ga", "N", "Ga", "N", "Ga", "N", "Ga", "N", "Ga", "N", "Ga", "N", "Ga", "N", "Ga", "N", "Ga", "N", "Ga", "Ga", "Ga", "Ga", "N", "N", "N", "N", "Ga", "N", "Ga", "Ga", "N", "Ga", "N", "N", "N", "N", "Ga", "N", "N", "Ga", "Ga", "Ga", "Ga", "Ga", "N", "N", "Ga", "Ga", "N", "N", "Cu", "Cu", "Cu", "Cu", "Au", "Au", "Au", "Au", "Au", "Au", "Au", "Au", "Au", "Au", "Cu", "Cu", "Cu", "Cu", "Cu", "Au", "Au", "Au", "Au", "Au", "Cu", "Cu", "Cu", "Cu", "Cu", "Au", "Au", "Au", "Au", "Au", "Cu", "Cu", "Cu", "Cu", "Cu", "Au", "Au", "Au", "Au", "Au", "Cu", "Cu", "Cu", "Cu", "Cu"], "cartesian_positions_angstrom": [[-9.315, 0.458, -14.755], [-6.955, 4.946, -14.373], [-1.536, 1.46, -14.561], [-1.812, 4.039, -14.484], [-12.028, 3.492, -14.499], [-4.371, 4.287, -14.44], [-11.684, 0.917, -14.43], [-4.07, 1.738, -14.32], [-6.602, 2.392, -14.275], [-9.275, 3.054, -14.272], [-10.518, 4.678, -12.624], [-2.944, 0.196, -12.486], [-8.3, 0.843, -12.379], [-0.375, 5.187, -12.401], [-5.472, 0.684, -12.325], [-1.855, 2.662, -12.14], [-4.641, 3.211, -12.046], [-11.089, 2.031, -12.066], [-7.962, 3.403, -12.051], [-11.177, 5.186, -10.143], [-11.148, 3.245, -10.12], [-4.776, 3.24, -10.081], [-7.961, 3.262, -10.086], [-1.587, 5.166, -10.068], [-4.782, 5.151, -10.005], [-1.613, 3.242, -10.044], [-7.975, 5.169, -9.989], [-9.56, 2.609, -9.231], [-6.373, 2.605, -9.23], [-12.742, 2.599, -9.231], [-9.594, 0.654, -9.193], [-3.179, 0.645, -9.19], [-3.204, 2.592, -9.192], [-12.748, 0.648, -9.19], [-6.378, 0.657, -9.157], [-9.58, 5.186, -7.341], [-12.748, 5.184, -7.343], [-9.566, 3.234, -7.363], [-12.751, 3.232, -7.367], [-3.181, 5.179, -7.329], [-6.377, 3.231, -7.356], [-6.38, 5.181, -7.314], [-3.191, 3.229, -7.34], [-1.589, 0.638, -6.437], [-7.981, 0.64, -6.435], [-4.778, 0.638, -6.431], [-11.163, 0.642, -6.432], [-7.973, 2.599, -6.443], [-11.158, 2.599, -6.444], [-1.588, 2.596, -6.44], [-4.788, 2.596, -6.433], [-4.781, -0.0, -4.589], [-4.784, 3.238, -4.596], [-1.592, -0.0, -4.594], [-1.594, 3.237, -4.6], [-11.16, -0.0, -4.593], [-11.16, 3.237, -4.601], [-7.974, 0.0, -4.593], [-7.972, 3.237, -4.6], [-6.377, 2.599, -3.682], [-6.377, 0.642, -3.682], [-3.188, 2.599, -3.682], [-3.188, 0.642, -3.682], [0.0, 2.599, -3.682], [0.0, 0.642, -3.682], [-9.565, 2.599, -3.682], [-9.565, 0.642, -3.682], [-3.188, 0.002, -1.841], [-3.188, 3.239, -1.841], [0.0, 0.002, -1.841], [0.0, 3.239, -1.841], [-9.565, 0.002, -1.841], [-9.565, 3.239, -1.841], [-6.377, 0.002, -1.841], [-6.377, 3.239, -1.841], [-4.783, 2.599, -0.92], [-4.783, 0.642, -0.92], [-1.594, 2.599, -0.92], [-1.594, 0.642, -0.92], [-11.16, 2.599, -0.92], [-11.16, 0.642, -0.92], [-7.971, 2.599, -0.92], [-7.971, 0.642, -0.92], [-1.594, 0.002, 0.92], [-1.594, 3.239, 0.92], [-11.16, 0.002, 0.92], [-11.16, 3.239, 0.92], [-7.971, 0.002, 0.92], [-7.971, 3.239, 0.92], [-4.783, 0.002, 0.92], [-4.783, 3.239, 0.92], [-3.188, 2.599, 1.841], [-3.188, 0.642, 1.841], [0.0, 2.599, 1.841], [0.0, 0.642, 1.841], [-9.565, 2.599, 1.841], [-9.565, 0.642, 1.841], [-6.377, 2.599, 1.841], [-6.377, 0.642, 1.841], [0.0, 0.002, 3.682], [0.0, 3.239, 3.682], [-9.565, 0.002, 3.682], [-9.565, 3.239, 3.682], [-6.377, 0.002, 3.682], [-6.377, 3.239, 3.682], [-3.188, 0.002, 3.682], [-3.188, 3.239, 3.682], [-1.594, 2.597, 4.591], [-1.594, 0.639, 4.601], [-11.161, 2.6, 4.591], [-11.161, 0.643, 4.599], [-7.969, 2.599, 4.591], [-7.971, 0.642, 4.601], [-4.781, 2.598, 4.591], [-4.783, 0.641, 4.602], [-11.164, 5.207, 6.443], [-7.965, 5.205, 6.446], [-1.595, 5.198, 6.446], [-4.782, 5.198, 6.446], [-7.965, 3.247, 6.431], [-4.778, 3.24, 6.432], [-1.597, 3.241, 6.43], [-11.169, 3.249, 6.43], [-9.567, 2.604, 7.311], [-9.566, 0.654, 7.348], [-6.368, 2.594, 7.327], [-0.008, 2.595, 7.331], [-0.004, 0.643, 7.369], [-3.187, 2.585, 7.33], [-3.188, 0.634, 7.368], [-6.372, 0.642, 7.374], [-9.562, 3.286, 9.152], [-6.364, 3.262, 9.181], [-9.569, 5.236, 9.216], [-3.185, 3.24, 9.179], [-0.031, 3.258, 9.185], [-3.191, 5.193, 9.233], [-0.005, 5.213, 9.24], [-6.363, 5.213, 9.251], [-7.963, 2.579, 9.999], [-11.16, 2.626, 9.995], [-11.16, 0.699, 10.085], [-7.975, 0.666, 10.089], [-4.786, 2.568, 10.06], [-1.612, 2.531, 10.068], [-4.769, 0.654, 10.13], [-1.6, 0.594, 10.155], [-11.066, 1.153, 12.03], [-1.601, 4.954, 11.987], [-8.085, 0.292, 11.998], [-4.568, 0.464, 12.091], [-3.532, 3.065, 12.296], [-8.833, 2.867, 12.346], [-11.436, 3.864, 12.342], [-6.212, 3.56, 12.385], [-0.873, 2.248, 12.535], [-10.026, 1.338, 14.389], [-12.634, 0.356, 14.372], [-7.396, 5.157, 14.476], [-5.064, 1.743, 14.386], [-2.078, 3.781, 14.552], [-9.812, 3.965, 14.488], [-4.714, 4.392, 14.403], [-2.553, 1.108, 14.221], [-7.572, 2.57, 14.621], [-12.19, 2.958, 14.717], [-8.56, 1.394, 16.772], [-6.008, 3.441, 16.606], [-1.042, 1.927, 16.58], [-11.1, 4.457, 16.659], [-3.472, 0.112, 16.589], [-8.545, 3.989, 16.688], [-6.009, 0.829, 16.653], [-0.931, 4.538, 16.759], [-11.176, 1.854, 16.783], [-3.533, 2.698, 16.502], [-7.253, 5.02, 18.822], [-4.732, 1.804, 18.767], [-12.475, 0.572, 18.822], [-9.819, 2.929, 18.828], [-2.26, 3.579, 18.815], [-7.254, 2.43, 18.837], [-4.714, 4.416, 18.772], [-12.432, 3.168, 18.75], [-9.859, 0.318, 18.825], [-2.279, 0.975, 18.826], [-5.977, 3.499, 20.914], [-3.478, 0.055, 21.046], [-11.114, 4.366, 20.949], [-8.546, 1.269, 20.947], [-0.978, 2.094, 20.933], [-5.939, 0.92, 21.015], [-3.539, 2.634, 20.981], [-11.125, 1.778, 20.824], [-8.555, 3.871, 20.97], [-0.953, 4.68, 21.003]]}, "structure_relaxed_in_r2scan": {"lattice_angstrom": [[0.0, 5.194, 0.0], [-12.754, 0.0, 0.0], [2.045, -0.662, 37.516]], "species": ["Cu", "Cu", "Au", "Cu", "Au", "Au", "Cu", "Cu", "Au", "Au", "Cu", "Cu", "Au", "Au", "Au", "Au", "Cu", "Au", "Cu", "Ga", "N", "N", "N", "Ga", "Ga", "N", "Ga", "Ga", "Ga", "Ga", "N", "N", "Ga", "N", "N", "Ga", "Ga", "N", "N", "Ga", "N", "Ga", "N", "N", "N", "N", "N", "Ga", "Ga", "Ga", "Ga", "Ga", "N", "Ga", "N", "Ga", "N", "Ga", "N", "Ga", "N", "Ga", "N", "Ga", "N", "Ga", "N", "Ga", "N", "Ga", "N", "Ga", "N", "Ga", "N", "Ga", "N", "Ga", "N", "Ga", "N", "Ga", "N", "Ga", "N", "Ga", "N", "Ga", "N", "Ga", "N", "Ga", "N", "Ga", "N", "Ga", "N", "Ga", "N", "Ga", "N", "Ga", "N", "Ga", "N", "Ga", "N", "Ga", "N", "Ga", "N", "Ga", "N", "Ga", "N", "Ga", "Ga", "Ga", "Ga", "N", "N", "N", "N", "Ga", "N", "Ga", "Ga", "N", "Ga", "N", "N", "N", "N", "Ga", "N", "N", "Ga", "Ga", "Ga", "Ga", "Ga", "N", "N", "Ga", "Ga", "N", "N", "Cu", "Cu", "Cu", "Cu", "Au", "Au", "Au", "Au", "Au", "Au", "Au", "Au", "Au", "Au", "Cu", "Cu", "Cu", "Cu", "Cu", "Au", "Au", "Au", "Au", "Au", "Cu", "Cu", "Cu", "Cu", "Cu", "Au", "Au", "Au", "Au", "Au", "Cu", "Cu", "Cu", "Cu", "Cu", "Au", "Au", "Au", "Au", "Au", "Cu", "Cu", "Cu", "Cu", "Cu"], "cartesian_positions_angstrom": [[-9.299, 0.447, -14.742], [-6.942, 4.936, -14.384], [-1.532, 1.47, -14.541], [-1.805, 4.046, -14.495], [-12.04, 3.475, -14.464], [-4.371, 4.245, -14.434], [-11.67, 0.905, -14.438], [-4.076, 1.697, -14.347], [-6.592, 2.389, -14.225], [-9.268, 3.045, -14.259], [-10.511, 4.683, -12.644], [-2.911, 0.17, -12.523], [-8.268, 0.838, -12.392], [-0.347, 5.248, -12.395], [-5.437, 0.664, -12.345], [-1.832, 2.689, -12.122], [-4.666, 3.217, -12.028], [-11.048, 2.015, -12.053], [-8.003, 3.39, -12.01], [-11.188, 5.197, -10.158], [-11.153, 3.261, -10.113], [-4.779, 3.256, -10.06], [-7.966, 3.289, -10.056], [-1.584, 5.173, -10.089], [-4.786, 5.163, -10.027], [-1.616, 3.257, -10.018], [-7.984, 5.193, -10.005], [-9.571, 2.624, -9.232], [-6.377, 2.615, -9.23], [-12.742, 2.61, -9.235], [-9.601, 0.667, -9.188], [-3.181, 0.651, -9.196], [-3.206, 2.599, -9.197], [-12.752, 0.658, -9.181], [-6.383, 0.668, -9.158], [-9.581, 5.192, -7.348], [-12.751, 5.188, -7.349], [-9.568, 3.242, -7.355], [-12.752, 3.238, -7.358], [-3.183, 5.182, -7.342], [-6.378, 3.238, -7.349], [-6.382, 5.186, -7.324], [-3.194, 3.233, -7.336], [-1.593, 0.641, -6.436], [-7.982, 0.644, -6.434], [-4.779, 0.641, -6.433], [-11.165, 0.645, -6.429], [-7.976, 2.602, -6.445], [-11.161, 2.601, -6.445], [-1.59, 2.598, -6.444], [-4.789, 2.599, -6.435], [-4.781, -0.002, -4.595], [-4.784, 3.238, -4.591], [-1.593, -0.001, -4.598], [-1.593, 3.238, -4.597], [-11.16, -0.001, -4.596], [-11.16, 3.238, -4.596], [-7.974, -0.0, -4.597], [-7.971, 3.239, -4.596], [-6.377, 2.599, -3.682], [-6.377, 0.642, -3.682], [-3.188, 2.599, -3.682], [-3.188, 0.642, -3.682], [0.0, 2.599, -3.682], [0.0, 0.642, -3.682], [-9.565, 2.599, -3.682], [-9.565, 0.642, -3.682], [-3.188, 0.002, -1.841], [-3.188, 3.239, -1.841], [0.0, 0.002, -1.841], [0.0, 3.239, -1.841], [-9.565, 0.002, -1.841], [-9.565, 3.239, -1.841], [-6.377, 0.002, -1.841], [-6.377, 3.239, -1.841], [-4.783, 2.599, -0.92], [-4.783, 0.642, -0.92], [-1.594, 2.599, -0.92], [-1.594, 0.642, -0.92], [-11.16, 2.599, -0.92], [-11.16, 0.642, -0.92], [-7.971, 2.599, -0.92], [-7.971, 0.642, -0.92], [-1.594, 0.002, 0.92], [-1.594, 3.239, 0.92], [-11.16, 0.002, 0.92], [-11.16, 3.239, 0.92], [-7.971, 0.002, 0.92], [-7.971, 3.239, 0.92], [-4.783, 0.002, 0.92], [-4.783, 3.239, 0.92], [-3.188, 2.599, 1.841], [-3.188, 0.642, 1.841], [0.0, 2.599, 1.841], [0.0, 0.642, 1.841], [-9.565, 2.599, 1.841], [-9.565, 0.642, 1.841], [-6.377, 2.599, 1.841], [-6.377, 0.642, 1.841], [0.0, 0.002, 3.682], [0.0, 3.239, 3.682], [-9.565, 0.002, 3.682], [-9.565, 3.239, 3.682], [-6.377, 0.002, 3.682], [-6.377, 3.239, 3.682], [-3.188, 0.002, 3.682], [-3.188, 3.239, 3.682], [-1.595, 2.594, 4.595], [-1.594, 0.639, 4.599], [-11.162, 2.596, 4.594], [-11.161, 0.642, 4.596], [-7.969, 2.596, 4.595], [-7.97, 0.641, 4.599], [-4.782, 2.594, 4.596], [-4.782, 0.638, 4.601], [-11.165, 5.201, 6.444], [-7.966, 5.198, 6.449], [-1.595, 5.191, 6.448], [-4.781, 5.191, 6.449], [-7.963, 3.24, 6.432], [-4.779, 3.234, 6.433], [-1.599, 3.234, 6.43], [-11.168, 3.243, 6.429], [-9.567, 2.597, 7.322], [-9.567, 0.649, 7.343], [-6.368, 2.584, 7.341], [-0.008, 2.59, 7.341], [-0.004, 0.639, 7.361], [-3.188, 2.576, 7.342], [-3.187, 0.627, 7.363], [-6.371, 0.634, 7.368], [-9.562, 3.279, 9.151], [-6.362, 3.247, 9.188], [-9.575, 5.229, 9.218], [-3.185, 3.226, 9.181], [-0.031, 3.254, 9.179], [-3.189, 5.181, 9.237], [-0.006, 5.21, 9.242], [-6.362, 5.2, 9.25], [-7.965, 2.57, 10.025], [-11.163, 2.633, 10.019], [-11.162, 0.711, 10.065], [-7.974, 0.656, 10.06], [-4.78, 2.562, 10.095], [-1.61, 2.527, 10.098], [-4.77, 0.652, 10.104], [-1.601, 0.589, 10.132], [-11.098, 1.114, 12.025], [-1.561, 4.967, 11.98], [-8.093, 0.252, 11.966], [-4.574, 0.458, 12.068], [-3.534, 3.08, 12.325], [-8.816, 2.826, 12.367], [-11.394, 3.826, 12.355], [-6.213, 3.555, 12.402], [-0.881, 2.288, 12.553], [-10.026, 1.301, 14.381], [-12.637, 0.349, 14.325], [-7.402, 5.164, 14.46], [-5.067, 1.74, 14.367], [-2.071, 3.786, 14.576], [-9.804, 3.931, 14.51], [-4.698, 4.403, 14.414], [-2.552, 1.11, 14.215], [-7.574, 2.571, 14.643], [-12.184, 2.954, 14.751], [-8.57, 1.403, 16.76], [-5.999, 3.446, 16.593], [-1.045, 1.918, 16.581], [-11.094, 4.475, 16.656], [-3.463, 0.115, 16.579], [-8.53, 3.993, 16.679], [-6.015, 0.837, 16.636], [-0.915, 4.529, 16.762], [-11.174, 1.875, 16.79], [-3.535, 2.695, 16.484], [-7.262, 5.036, 18.796], [-4.734, 1.81, 18.749], [-12.476, 0.592, 18.804], [-9.807, 2.963, 18.819], [-2.265, 3.563, 18.796], [-7.251, 2.445, 18.828], [-4.719, 4.422, 18.74], [-12.425, 3.186, 18.757], [-9.867, 0.354, 18.806], [-2.282, 0.96, 18.816], [-5.992, 3.536, 20.888], [-3.494, 0.053, 21.006], [-11.117, 4.413, 20.927], [-8.541, 1.298, 20.928], [-0.988, 2.112, 20.91], [-5.935, 0.951, 20.998], [-3.559, 2.632, 20.961], [-11.123, 1.817, 20.8], [-8.568, 3.901, 20.964], [-0.958, 4.701, 20.993]]}}, {"contact_face": "(001)", "contact_strains_percent": [6.1, -6.3], "area_angstrom2": 33.1, "formula": "Au20Cu16Ga32N32", "electron_barrier_eV": 1.54, "hole_barrier_eV": 1.61, "interface_energy_J_per_m2": 1.65, "k_mesh": [6, 6, 1], "largest_force_eV_per_angstrom": 0.079, "relaxation_settled": true, "thickest_mixed_layer_angstrom": 0.0, "contact_atoms": 36, "contact_atoms_over_3.6_angstrom_from_the_semiconductors": 28, "structure_from_the_learned_potential": {"lattice_angstrom": [[3.188, 5.194, 0.0], [-3.188, 5.194, 0.0], [-0.804, 1.322, 38.667]], "species": ["Cu", "Cu", "Cu", "Cu", "Au", "Au", "Au", "Au", "Ga", "N", "N", "Ga", "Ga", "N", "Ga", "N", "Ga", "N", "Ga", "N", "N", "N", "Ga", "Ga", "Ga", "N", "Ga", "N", "Ga", "N", "Ga", "N", "Ga", "N", "Ga", "N", "Ga", "N", "Ga", "N", "Ga", "N", "Ga", "N", "Ga", "N", "Ga", "N", "Ga", "N", "Ga", "N", "Ga", "N", "Ga", "N", "Ga", "Ga", "N", "N", "N", "N", "Ga", "Ga", "Ga", "N", "N", "Ga", "Ga", "N", "N", "Ga", "Au", "Au", "Au", "Au", "Cu", "Cu", "Cu", "Cu", "Au", "Au", "Au", "Au", "Cu", "Cu", "Cu", "Cu", "Au", "Au", "Au", "Au", "Cu", "Cu", "Cu", "Cu", "Au", "Au", "Au", "Au"], "cartesian_positions_angstrom": [[-0.553, 1.617, -14.064], [0.102, 7.973, -14.071], [-1.418, 5.476, -14.022], [0.881, 3.976, -13.997], [2.958, 4.807, -12.474], [0.588, 6.024, -12.393], [-1.096, 3.397, -12.274], [1.384, 2.082, -12.085], [1.584, 5.119, -10.106], [1.586, 3.196, -10.076], [-1.577, 3.304, -10.037], [-1.609, 5.208, -10.027], [0.017, 7.798, -9.234], [0.015, 5.845, -9.2], [-0.01, 2.604, -9.186], [-0.038, 0.651, -9.196], [0.002, 5.184, -7.337], [0.002, 8.423, -7.36], [-0.008, 10.373, -7.339], [0.001, 3.234, -7.335], [-1.597, 5.832, -6.444], [1.593, 5.834, -6.435], [-1.589, 7.79, -6.438], [1.592, 7.792, -6.434], [1.594, 5.192, -4.593], [1.595, 3.236, -4.598], [-1.594, 5.194, -4.595], [-1.596, 3.239, -4.595], [0.0, 2.599, -3.682], [0.0, 0.642, -3.682], [0.0, 7.792, -3.682], [0.0, 5.836, -3.682], [0.0, 0.002, -1.841], [0.0, 8.433, -1.841], [0.0, 5.196, -1.841], [0.0, 3.239, -1.841], [1.594, 2.599, -0.92], [-1.594, 5.836, -0.92], [-1.594, 2.599, -0.92], [1.594, 5.836, -0.92], [-1.594, 5.196, 0.92], [-1.594, 3.239, 0.92], [1.594, 5.196, 0.92], [1.594, 3.239, 0.92], [0.0, 7.792, 1.841], [0.0, 5.836, 1.841], [0.0, 2.599, 1.841], [0.0, 0.642, 1.841], [0.0, 5.196, 3.682], [0.0, 3.239, 3.682], [0.0, 0.002, 3.682], [0.0, 8.433, 3.682], [-1.594, 2.6, 4.596], [1.593, 5.838, 4.595], [1.595, 2.597, 4.593], [-1.593, 5.835, 4.597], [1.593, 5.204, 6.435], [-1.589, 5.201, 6.44], [1.594, 3.246, 6.434], [-1.596, 3.244, 6.444], [0.002, 0.649, 7.336], [0.002, 5.836, 7.361], [-0.006, 7.787, 7.339], [0.004, 2.599, 7.337], [-0.012, 10.411, 9.188], [-0.036, 8.458, 9.196], [0.018, 3.263, 9.2], [0.017, 5.216, 9.235], [1.582, 7.821, 10.026], [1.61, 5.918, 10.039], [-1.602, 5.808, 10.078], [-1.602, 7.732, 10.107], [-1.814, 4.704, 12.091], [2.08, 6.01, 12.274], [0.576, 3.446, 12.39], [-0.239, 7.427, 12.478], [0.87, 1.402, 13.998], [-1.426, 2.901, 14.024], [2.627, 4.237, 14.066], [0.094, 5.395, 14.071], [-0.263, 7.389, 15.786], [-1.836, 4.792, 15.875], [2.132, 6.109, 15.806], [0.552, 3.474, 15.806], [2.521, 4.137, 17.568], [0.947, 1.561, 17.585], [-1.456, 2.822, 17.581], [0.168, 5.451, 17.574], [-0.252, 7.392, 19.34], [-1.844, 4.787, 19.314], [2.14, 6.086, 19.341], [0.547, 3.495, 19.343], [2.56, 4.15, 21.098], [0.936, 1.528, 21.083], [-1.458, 2.846, 21.098], [0.145, 5.45, 21.085], [-0.244, 7.37, 22.862], [-1.852, 4.813, 22.863], [2.13, 6.092, 22.879], [0.556, 3.493, 22.796]]}, "structure_relaxed_in_r2scan": {"lattice_angstrom": [[3.188, 5.194, 0.0], [-3.188, 5.194, 0.0], [-0.801, 1.319, 38.636]], "species": ["Cu", "Cu", "Cu", "Cu", "Au", "Au", "Au", "Au", "Ga", "N", "N", "Ga", "Ga", "N", "Ga", "N", "Ga", "N", "Ga", "N", "N", "N", "Ga", "Ga", "Ga", "N", "Ga", "N", "Ga", "N", "Ga", "N", "Ga", "N", "Ga", "N", "Ga", "N", "Ga", "N", "Ga", "N", "Ga", "N", "Ga", "N", "Ga", "N", "Ga", "N", "Ga", "N", "Ga", "N", "Ga", "N", "Ga", "Ga", "N", "N", "N", "N", "Ga", "Ga", "Ga", "N", "N", "Ga", "Ga", "N", "N", "Ga", "Au", "Au", "Au", "Au", "Cu", "Cu", "Cu", "Cu", "Au", "Au", "Au", "Au", "Cu", "Cu", "Cu", "Cu", "Au", "Au", "Au", "Au", "Cu", "Cu", "Cu", "Cu", "Au", "Au", "Au", "Au"], "cartesian_positions_angstrom": [[-0.546, 1.635, -14.065], [0.088, 7.961, -14.081], [-1.407, 5.488, -14.016], [0.871, 3.95, -13.989], [2.965, 4.811, -12.486], [0.596, 6.016, -12.4], [-1.112, 3.375, -12.255], [1.398, 2.079, -12.066], [1.586, 5.121, -10.123], [1.584, 3.205, -10.051], [-1.577, 3.328, -10.017], [-1.609, 5.226, -10.042], [0.017, 7.807, -9.234], [0.018, 5.854, -9.199], [-0.016, 2.612, -9.188], [-0.041, 0.659, -9.193], [0.004, 5.189, -7.347], [0.003, 8.428, -7.351], [-0.008, 10.377, -7.346], [0.001, 3.24, -7.327], [-1.597, 5.835, -6.444], [1.593, 5.838, -6.433], [-1.59, 7.792, -6.44], [1.592, 7.796, -6.434], [1.594, 5.192, -4.596], [1.596, 3.237, -4.594], [-1.594, 5.194, -4.6], [-1.595, 3.24, -4.591], [0.0, 2.599, -3.682], [0.0, 0.642, -3.682], [0.0, 7.792, -3.682], [0.0, 5.836, -3.682], [0.0, 0.002, -1.841], [0.0, 8.433, -1.841], [0.0, 5.196, -1.841], [0.0, 3.239, -1.841], [1.594, 2.599, -0.92], [-1.594, 5.836, -0.92], [-1.594, 2.599, -0.92], [1.594, 5.836, -0.92], [-1.594, 5.196, 0.92], [-1.594, 3.239, 0.92], [1.594, 5.196, 0.92], [1.594, 3.239, 0.92], [0.0, 7.792, 1.841], [0.0, 5.836, 1.841], [0.0, 2.599, 1.841], [0.0, 0.642, 1.841], [0.0, 5.196, 3.682], [0.0, 3.239, 3.682], [0.0, 0.002, 3.682], [0.0, 8.433, 3.682], [-1.595, 2.599, 4.601], [1.593, 5.838, 4.592], [1.594, 2.596, 4.597], [-1.593, 5.835, 4.594], [1.591, 5.203, 6.436], [-1.59, 5.2, 6.442], [1.592, 3.245, 6.434], [-1.597, 3.242, 6.445], [0.0, 0.649, 7.329], [0.002, 5.837, 7.353], [-0.009, 7.786, 7.349], [0.004, 2.598, 7.348], [-0.017, 10.412, 9.191], [-0.042, 8.458, 9.197], [0.019, 3.266, 9.2], [0.016, 5.218, 9.237], [1.58, 7.832, 10.042], [1.61, 5.935, 10.02], [-1.606, 5.81, 10.056], [-1.604, 7.728, 10.129], [-1.79, 4.697, 12.075], [2.074, 5.982, 12.26], [0.588, 3.429, 12.404], [-0.228, 7.426, 12.496], [0.863, 1.37, 13.999], [-1.414, 2.899, 14.027], [2.635, 4.248, 14.078], [0.085, 5.388, 14.088], [-0.264, 7.388, 15.782], [-1.836, 4.782, 15.884], [2.129, 6.106, 15.815], [0.549, 3.463, 15.804], [2.516, 4.131, 17.56], [0.95, 1.557, 17.581], [-1.456, 2.817, 17.573], [0.164, 5.446, 17.569], [-0.254, 7.389, 19.332], [-1.846, 4.781, 19.301], [2.135, 6.084, 19.329], [0.547, 3.489, 19.341], [2.563, 4.155, 21.088], [0.933, 1.513, 21.074], [-1.466, 2.842, 21.09], [0.146, 5.447, 21.072], [-0.246, 7.361, 22.836], [-1.856, 4.816, 22.847], [2.128, 6.095, 22.878], [0.555, 3.486, 22.754]]}}, {"contact_face": "(101)", "contact_strains_percent": [1.8, -6.7], "area_angstrom2": 49.7, "formula": "Au24Cu22Ga48N48", "electron_barrier_eV": 1.4, "hole_barrier_eV": 1.75, "interface_energy_J_per_m2": 1.59, "k_mesh": [6, 4, 1], "largest_force_eV_per_angstrom": 0.07, "relaxation_settled": true, "thickest_mixed_layer_angstrom": 0.0, "contact_atoms": 46, "contact_atoms_over_3.6_angstrom_from_the_semiconductors": 32, "structure_from_the_learned_potential": {"lattice_angstrom": [[0.0, 5.194, 0.0], [-9.565, 0.0, 0.0], [-3.829, -0.925, 36.129]], "species": ["Au", "Cu", "Cu", "Au", "Cu", "Au", "Au", "Cu", "Cu", "Au", "Au", "Au", "Au", "Cu", "Cu", "Ga", "N", "Ga", "N", "N", "Ga", "Ga", "Ga", "N", "N", "Ga", "N", "Ga", "Ga", "N", "N", "Ga", "N", "N", "N", "N", "Ga", "Ga", "Ga", "Ga", "N", "Ga", "N", "Ga", "N", "Ga", "N", "Ga", "N", "Ga", "N", "Ga", "N", "Ga", "N", "Ga", "N", "Ga", "N", "Ga", "N", "Ga", "N", "Ga", "N", "Ga", "N", "Ga", "N", "Ga", "N", "Ga", "N", "Ga", "N", "Ga", "N", "Ga", "N", "Ga", "N", "Ga", "N", "Ga", "N", "Ga", "N", "Ga", "Ga", "Ga", "N", "N", "N", "N", "Ga", "Ga", "Ga", "N", "N", "N", "N", "Ga", "N", "Ga", "Ga", "Ga", "N", "Ga", "Ga", "N", "N", "Cu", "Cu", "Cu", "Au", "Au", "Au", "Au", "Cu", "Au", "Au", "Au", "Cu", "Cu", "Cu", "Au", "Au", "Au", "Au", "Au", "Cu", "Cu", "Cu", "Cu", "Au", "Au", "Au", "Au", "Cu", "Cu", "Cu", "Cu"], "cartesian_positions_angstrom": [[-3.423, 0.152, -14.891], [-8.146, 5.198, -14.605], [-5.756, 1.392, -14.558], [-1.015, 1.369, -14.694], [-0.966, 3.93, -14.488], [-8.146, 2.611, -14.528], [-5.747, 3.951, -14.54], [-3.347, 2.778, -14.243], [-2.455, 4.63, -12.572], [-6.888, 0.511, -12.374], [-9.518, 5.111, -12.355], [-4.265, 1.165, -12.317], [-1.551, 2.272, -12.126], [-4.898, 3.638, -12.08], [-8.036, 2.89, -11.986], [-1.576, 5.159, -10.124], [-4.792, 3.284, -10.113], [-7.977, 5.154, -10.042], [-1.599, 3.219, -10.083], [-7.978, 3.234, -10.083], [-4.782, 5.201, -10.017], [-6.374, 2.614, -9.232], [-3.206, 2.607, -9.237], [-3.159, 0.651, -9.2], [-9.574, 0.641, -9.18], [-9.562, 2.589, -9.204], [-6.384, 0.664, -9.17], [-0.005, 5.181, -7.331], [-3.179, 5.185, -7.343], [-3.193, 3.233, -7.37], [-6.376, 3.234, -7.361], [-6.378, 5.186, -7.324], [-0.004, 3.23, -7.351], [-4.776, 0.641, -6.439], [-7.974, 0.639, -6.432], [-1.596, 0.64, -6.431], [-4.782, 2.6, -6.442], [-1.601, 2.597, -6.442], [-7.969, 2.598, -6.44], [-4.781, 0.001, -4.595], [-4.783, 3.238, -4.6], [-1.594, -0.001, -4.592], [-1.596, 3.236, -4.6], [-7.971, -0.0, -4.592], [-7.971, 3.237, -4.6], [-6.377, 2.599, -3.682], [-6.377, 0.642, -3.682], [-3.188, 2.599, -3.682], [-3.188, 0.642, -3.682], [0.0, 2.599, -3.682], [0.0, 0.642, -3.682], [-3.188, 0.002, -1.841], [-3.188, 3.239, -1.841], [0.0, 0.002, -1.841], [0.0, 3.239, -1.841], [-6.377, 0.002, -1.841], [-6.377, 3.239, -1.841], [-4.783, 2.599, -0.92], [-4.783, 0.642, -0.92], [-1.594, 2.599, -0.92], [-1.594, 0.642, -0.92], [-7.971, 2.599, -0.92], [-7.971, 0.642, -0.92], [-1.594, 0.002, 0.92], [-1.594, 3.239, 0.92], [-7.971, 0.002, 0.92], [-7.971, 3.239, 0.92], [-4.783, 0.002, 0.92], [-4.783, 3.239, 0.92], [-3.188, 2.599, 1.841], [-3.188, 0.642, 1.841], [0.0, 2.599, 1.841], [0.0, 0.642, 1.841], [-6.377, 2.599, 1.841], [-6.377, 0.642, 1.841], [0.0, 0.002, 3.682], [0.0, 3.239, 3.682], [-6.377, 0.002, 3.682], [-6.377, 3.239, 3.682], [-3.188, 0.002, 3.682], [-3.188, 3.239, 3.682], [-1.595, 2.598, 4.592], [-1.596, 0.64, 4.602], [-7.97, 2.599, 4.59], [-7.971, 0.642, 4.599], [-4.781, 2.601, 4.595], [-4.782, 0.643, 4.602], [-7.968, 5.201, 6.439], [-1.602, 5.198, 6.444], [-4.781, 5.207, 6.446], [-7.971, 3.243, 6.43], [-1.597, 3.241, 6.432], [-4.776, 3.248, 6.436], [-0.004, 0.638, 7.35], [-9.566, 2.588, 7.323], [-6.375, 2.603, 7.325], [-3.183, 2.597, 7.341], [-6.377, 0.652, 7.36], [-3.192, 0.643, 7.38], [-6.379, 3.287, 9.17], [-9.567, 3.241, 9.17], [-9.561, 5.19, 9.204], [-3.158, 3.26, 9.199], [-6.377, 5.238, 9.232], [-3.198, 5.219, 9.253], [-4.779, 2.644, 10.029], [-7.982, 0.665, 10.077], [-7.968, 2.582, 10.048], [-1.566, 2.532, 10.078], [-1.583, 0.586, 10.132], [-4.798, 0.72, 10.119], [-1.488, 4.902, 11.938], [-8.054, 0.397, 11.981], [-5.031, 1.181, 12.073], [-4.118, 4.056, 12.324], [-6.734, 3.268, 12.332], [-9.387, 2.876, 12.339], [-2.409, 2.012, 12.515], [-3.318, 0.438, 14.378], [-0.972, 4.356, 14.546], [-8.088, 0.367, 14.517], [-5.692, 1.677, 14.569], [-5.7, 4.304, 14.5], [-0.84, 1.719, 14.592], [-8.067, 2.956, 14.613], [-3.363, 3.069, 14.928], [-7.017, 3.945, 16.837], [-4.591, -0.01, 16.776], [-9.419, 2.649, 16.873], [-2.225, 1.312, 16.859], [-7.028, 1.349, 16.946], [-4.699, 2.568, 17.104], [-9.401, 0.059, 16.923], [-2.183, 3.927, 17.08], [-6.092, 2.5, 19.358], [-3.697, 3.801, 19.299], [-8.444, 1.194, 19.293], [-1.283, 5.107, 19.276], [-6.04, 5.134, 19.009], [-3.687, 1.214, 19.135], [-8.536, 3.789, 19.066], [-1.317, 2.511, 19.212]]}, "structure_relaxed_in_r2scan": {"lattice_angstrom": [[0.0, 5.194, 0.0], [-9.565, 0.0, 0.0], [-3.925, -0.659, 36.092]], "species": ["Au", "Cu", "Cu", "Au", "Cu", "Au", "Au", "Cu", "Cu", "Au", "Au", "Au", "Au", "Cu", "Cu", "Ga", "N", "Ga", "N", "N", "Ga", "Ga", "Ga", "N", "N", "Ga", "N", "Ga", "Ga", "N", "N", "Ga", "N", "N", "N", "N", "Ga", "Ga", "Ga", "Ga", "N", "Ga", "N", "Ga", "N", "Ga", "N", "Ga", "N", "Ga", "N", "Ga", "N", "Ga", "N", "Ga", "N", "Ga", "N", "Ga", "N", "Ga", "N", "Ga", "N", "Ga", "N", "Ga", "N", "Ga", "N", "Ga", "N", "Ga", "N", "Ga", "N", "Ga", "N", "Ga", "N", "Ga", "N", "Ga", "N", "Ga", "N", "Ga", "Ga", "Ga", "N", "N", "N", "N", "Ga", "Ga", "Ga", "N", "N", "N", "N", "Ga", "N", "Ga", "Ga", "Ga", "N", "Ga", "Ga", "N", "N", "Cu", "Cu", "Cu", "Au", "Au", "Au", "Au", "Cu", "Au", "Au", "Au", "Cu", "Cu", "Cu", "Au", "Au", "Au", "Au", "Au", "Cu", "Cu", "Cu", "Cu", "Au", "Au", "Au", "Au", "Cu", "Cu", "Cu", "Cu"], "cartesian_positions_angstrom": [[-3.405, 0.075, -14.897], [-8.172, 5.18, -14.576], [-5.741, 1.398, -14.562], [-1.014, 1.331, -14.715], [-0.952, 3.882, -14.417], [-8.145, 2.589, -14.533], [-5.765, 3.948, -14.504], [-3.359, 2.742, -14.224], [-2.439, 4.651, -12.576], [-6.911, 0.549, -12.37], [-9.538, 5.208, -12.337], [-4.296, 1.131, -12.334], [-1.632, 2.269, -12.105], [-4.827, 3.609, -12.064], [-8.051, 2.954, -11.99], [-1.574, 5.176, -10.127], [-4.789, 3.311, -10.094], [-7.978, 5.17, -10.051], [-1.601, 3.24, -10.068], [-7.981, 3.255, -10.07], [-4.779, 5.223, -10.024], [-6.376, 2.63, -9.236], [-3.203, 2.626, -9.227], [-3.159, 0.67, -9.189], [-9.568, 0.654, -9.172], [-9.567, 2.603, -9.206], [-6.382, 0.68, -9.168], [-0.003, 5.188, -7.332], [-3.18, 5.195, -7.343], [-3.193, 3.244, -7.358], [-6.376, 3.245, -7.361], [-6.378, 5.194, -7.328], [-0.003, 3.239, -7.348], [-4.778, 0.648, -6.437], [-7.972, 0.646, -6.43], [-1.594, 0.646, -6.429], [-4.785, 2.606, -6.443], [-1.599, 2.602, -6.441], [-7.969, 2.602, -6.442], [-4.782, 0.002, -4.595], [-4.783, 3.24, -4.599], [-1.595, -0.0, -4.592], [-1.595, 3.24, -4.598], [-7.971, 0.0, -4.592], [-7.971, 3.24, -4.598], [-6.377, 2.599, -3.682], [-6.377, 0.642, -3.682], [-3.188, 2.599, -3.682], [-3.188, 0.642, -3.682], [0.0, 2.599, -3.682], [0.0, 0.642, -3.682], [-3.188, 0.002, -1.841], [-3.188, 3.239, -1.841], [0.0, 0.002, -1.841], [0.0, 3.239, -1.841], [-6.377, 0.002, -1.841], [-6.377, 3.239, -1.841], [-4.783, 2.599, -0.92], [-4.783, 0.642, -0.92], [-1.594, 2.599, -0.92], [-1.594, 0.642, -0.92], [-7.971, 2.599, -0.92], [-7.971, 0.642, -0.92], [-1.594, 0.002, 0.92], [-1.594, 3.239, 0.92], [-7.971, 0.002, 0.92], [-7.971, 3.239, 0.92], [-4.783, 0.002, 0.92], [-4.783, 3.239, 0.92], [-3.188, 2.599, 1.841], [-3.188, 0.642, 1.841], [0.0, 2.599, 1.841], [0.0, 0.642, 1.841], [-6.377, 2.599, 1.841], [-6.377, 0.642, 1.841], [0.0, 0.002, 3.682], [0.0, 3.239, 3.682], [-6.377, 0.002, 3.682], [-6.377, 3.239, 3.682], [-3.188, 0.002, 3.682], [-3.188, 3.239, 3.682], [-1.594, 2.595, 4.591], [-1.594, 0.64, 4.6], [-7.971, 2.596, 4.591], [-7.971, 0.642, 4.6], [-4.782, 2.598, 4.594], [-4.783, 0.644, 4.598], [-7.97, 5.197, 6.444], [-1.596, 5.194, 6.443], [-4.786, 5.203, 6.442], [-7.974, 3.24, 6.429], [-1.593, 3.238, 6.43], [-4.781, 3.246, 6.433], [-0.002, 0.632, 7.359], [-9.565, 2.581, 7.329], [-6.379, 2.6, 7.33], [-3.185, 2.595, 7.335], [-6.378, 0.651, 7.358], [-3.191, 0.644, 7.355], [-6.389, 3.284, 9.168], [-9.568, 3.229, 9.173], [-9.564, 5.183, 9.222], [-3.165, 3.261, 9.178], [-6.372, 5.235, 9.234], [-3.202, 5.22, 9.223], [-4.785, 2.638, 10.026], [-7.977, 0.656, 10.08], [-7.976, 2.571, 10.064], [-1.579, 2.541, 10.085], [-1.596, 0.602, 10.097], [-4.786, 0.721, 10.088], [-1.803, 4.892, 11.876], [-7.925, 0.337, 11.992], [-4.782, 1.131, 12.089], [-4.29, 3.894, 12.322], [-6.786, 2.859, 12.373], [-9.403, 3.279, 12.333], [-2.274, 2.119, 12.549], [-3.357, 0.439, 14.227], [-1.013, 4.431, 14.646], [-8.099, 0.395, 14.547], [-5.678, 1.668, 14.672], [-5.771, 4.304, 14.452], [-0.81, 1.783, 14.604], [-8.101, 2.989, 14.629], [-3.368, 3.084, 14.956], [-6.982, 3.888, 16.834], [-4.55, -0.088, 16.727], [-9.39, 2.586, 16.882], [-2.21, 1.261, 16.831], [-6.999, 1.295, 16.969], [-4.685, 2.496, 17.138], [-9.377, -0.003, 16.95], [-2.149, 3.869, 17.109], [-6.122, 2.575, 19.384], [-3.705, 3.812, 19.298], [-8.451, 1.219, 19.257], [-1.288, 5.115, 19.287], [-6.009, 5.183, 18.97], [-3.669, 1.213, 19.106], [-8.541, 3.81, 19.045], [-1.302, 2.513, 19.192]]}}, {"contact_face": "(100)", "contact_strains_percent": [0.2, -6.1], "area_angstrom2": 66.2, "formula": "Au35Cu30Ga64N64", "electron_barrier_eV": 1.53, "hole_barrier_eV": 1.63, "interface_energy_J_per_m2": 1.74, "k_mesh": [4, 4, 1], "largest_force_eV_per_angstrom": 0.085, "relaxation_settled": true, "thickest_mixed_layer_angstrom": 0.0, "contact_atoms": 65, "contact_atoms_over_3.6_angstrom_from_the_semiconductors": 49, "structure_from_the_learned_potential": {"lattice_angstrom": [[-6.377, 0.0, 0.0], [-3.188, -10.388, 0.0], [-0.915, -1.093, 37.007]], "species": ["Au", "Au", "Au", "Au", "Au", "Au", "Au", "Cu", "Cu", "Cu", "Cu", "Cu", "Cu", "Cu", "Au", "Au", "Au", "Au", "Au", "Au", "Au", "Cu", "Ga", "N", "Ga", "N", "Ga", "N", "Ga", "N", "Ga", "N", "N", "N", "Ga", "Ga", "N", "Ga", "N", "Ga", "Ga", "Ga", "Ga", "N", "N", "N", "N", "N", "N", "N", "Ga", "Ga", "Ga", "Ga", "Ga", "N", "Ga", "N", "Ga", "N", "Ga", "N", "Ga", "N", "Ga", "N", "Ga", "N", "Ga", "N", "Ga", "N", "Ga", "N", "Ga", "N", "Ga", "N", "Ga", "N", "Ga", "N", "Ga", "N", "Ga", "N", "Ga", "N", "Ga", "N", "Ga", "N", "Ga", "N", "Ga", "N", "Ga", "N", "Ga", "N", "Ga", "N", "Ga", "N", "Ga", "N", "Ga", "N", "Ga", "N", "Ga", "N", "Ga", "N", "Ga", "N", "Ga", "N", "Ga", "Ga", "Ga", "Ga", "N", "N", "N", "N", "N", "N", "N", "Ga", "Ga", "Ga", "N", "Ga", "Ga", "N", "Ga", "Ga", "N", "N", "N", "Ga", "N", "Ga", "N", "Ga", "N", "Ga", "N", "Ga", "Cu", "Au", "Au", "Au", "Au", "Au", "Au", "Au", "Cu", "Cu", "Cu", "Cu", "Cu", "Cu", "Cu", "Au", "Au", "Au", "Au", "Au", "Au", "Au", "Cu", "Cu", "Cu", "Cu", "Cu", "Cu", "Cu", "Au", "Au", "Au", "Au", "Au", "Au", "Au", "Cu", "Cu", "Cu", "Cu", "Cu", "Cu", "Cu"], "cartesian_positions_angstrom": [[-1.084, -3.034, -15.551], [-2.772, -0.16, -15.515], [-3.396, -4.506, -15.476], [-5.659, -5.966, -15.43], [-5.109, -1.568, -15.475], [-3.754, -9.008, -15.385], [-7.975, -7.392, -15.302], [-7.958, -9.765, -14.05], [-5.834, -8.204, -14.037], [-5.475, -3.644, -13.975], [-3.02, -2.323, -13.926], [-7.828, -5.131, -13.909], [-0.742, -1.051, -13.9], [-3.677, -6.802, -13.748], [-2.741, 0.018, -12.538], [-5.836, -5.651, -12.47], [-3.441, -4.467, -12.372], [-7.817, -7.602, -12.33], [-4.985, -1.697, -12.315], [-3.272, -9.62, -12.201], [-1.078, -3.159, -12.11], [-5.061, -7.944, -11.74], [-7.968, -5.191, -10.123], [-1.567, -1.976, -10.121], [-1.601, -0.056, -10.112], [-7.977, -7.115, -10.111], [-4.771, -5.23, -10.063], [-4.78, -1.924, -10.053], [-4.804, -0.028, -10.001], [-4.794, -7.141, -10.006], [-3.166, -2.59, -9.253], [-6.372, -4.544, -9.206], [-6.382, -9.733, -9.208], [-3.178, -4.541, -9.201], [-6.371, -2.59, -9.204], [-3.18, -7.779, -9.211], [-3.211, -9.733, -9.17], [-6.403, -7.776, -9.185], [-3.183, -1.963, -7.373], [-6.379, -5.201, -7.345], [-3.181, -5.201, -7.342], [-3.189, -0.013, -7.342], [-6.385, -0.014, -7.322], [-6.375, -1.963, -7.346], [-3.182, -7.153, -7.35], [-6.39, -7.153, -7.338], [-4.781, -4.556, -6.444], [-1.592, -4.552, -6.439], [-7.972, -9.75, -6.436], [-4.79, -9.745, -6.436], [-4.774, -2.597, -6.445], [-1.596, -2.595, -6.44], [-4.783, -7.785, -6.439], [-7.976, -7.791, -6.424], [-1.594, -5.192, -4.595], [-7.972, -7.149, -4.591], [-4.782, -5.193, -4.598], [-4.783, -7.15, -4.598], [-7.97, -10.391, -4.593], [-4.781, -1.959, -4.602], [-4.784, -10.388, -4.593], [-1.595, -1.956, -4.599], [-3.188, -7.789, -3.682], [-3.188, -9.746, -3.682], [-6.377, -7.789, -3.682], [-6.377, -9.746, -3.682], [-6.377, -2.595, -3.682], [-6.377, -4.552, -3.682], [-3.188, -2.595, -3.682], [-3.188, -4.552, -3.682], [-6.377, -5.192, -1.841], [-6.377, -7.148, -1.841], [-3.188, -5.192, -1.841], [-3.188, -7.148, -1.841], [-6.377, -10.386, -1.841], [-3.188, -1.955, -1.841], [-3.188, -10.386, -1.841], [-6.377, -1.955, -1.841], [-7.971, -7.789, -0.92], [-7.971, -9.746, -0.92], [-4.783, -7.789, -0.92], [-4.783, -9.746, -0.92], [-4.783, -2.595, -0.92], [-4.783, -4.552, -0.92], [-1.594, -2.595, -0.92], [-1.594, -4.552, -0.92], [-4.783, -5.192, 0.92], [-4.783, -7.148, 0.92], [-1.594, -5.192, 0.92], [-7.971, -7.148, 0.92], [-4.783, -10.386, 0.92], [-1.594, -1.955, 0.92], [-7.971, -10.386, 0.92], [-4.783, -1.955, 0.92], [-6.377, -7.789, 1.841], [-6.377, -9.746, 1.841], [-3.188, -7.789, 1.841], [-3.188, -9.746, 1.841], [-3.188, -2.595, 1.841], [-3.188, -4.552, 1.841], [-6.377, -2.595, 1.841], [-6.377, -4.552, 1.841], [-3.188, -5.192, 3.682], [-3.188, -7.148, 3.682], [-6.377, -5.192, 3.682], [-6.377, -7.148, 3.682], [-3.188, -10.386, 3.682], [-6.377, -1.955, 3.682], [-6.377, -10.386, 3.682], [-3.188, -1.955, 3.682], [-4.782, -7.787, 4.595], [-4.784, -9.744, 4.59], [-7.97, -7.788, 4.598], [-7.971, -9.745, 4.598], [-1.593, -2.598, 4.594], [-1.593, -4.554, 4.601], [-4.784, -2.595, 4.593], [-4.784, -4.551, 4.599], [-1.599, 0.006, 6.424], [-4.783, 0.012, 6.438], [-4.784, -5.186, 6.441], [-7.962, -5.187, 6.445], [-4.789, -1.947, 6.435], [-1.594, -1.952, 6.436], [-4.779, -7.142, 6.438], [-7.967, -7.146, 6.444], [-3.201, -9.741, 7.336], [-6.371, -9.741, 7.348], [-3.186, -4.551, 7.346], [-3.195, -2.601, 7.323], [-6.376, -2.601, 7.342], [-6.368, -7.789, 7.341], [-6.372, -4.552, 7.373], [-3.189, -7.788, 7.343], [-0.026, 0.027, 9.184], [-3.209, -1.929, 9.171], [-3.18, 0.025, 9.209], [-3.181, -5.173, 9.206], [-6.364, -7.124, 9.2], [-6.379, -1.929, 9.206], [-3.18, -7.126, 9.203], [-6.355, -5.173, 9.254], [-7.982, -9.724, 10.008], [-1.613, -2.608, 10.0], [-1.591, -4.504, 10.058], [-7.956, -7.814, 10.058], [-4.789, -9.697, 10.106], [-4.788, -2.64, 10.114], [-4.756, -4.56, 10.121], [-4.775, -7.775, 10.116], [-5.059, -0.137, 11.742], [-4.269, -5.746, 12.106], [-3.277, -1.822, 12.195], [-1.797, -4.288, 12.316], [-4.642, -10.184, 12.324], [-6.639, -7.046, 12.364], [-2.658, -8.237, 12.457], [-5.943, -2.553, 12.538], [-6.879, -9.374, 13.741], [-3.938, -3.632, 13.897], [-4.646, -7.713, 13.895], [-6.196, -4.912, 13.923], [-2.278, -6.238, 13.967], [-5.854, -0.378, 14.035], [-1.595, -1.936, 14.052], [-4.806, -9.95, 15.31], [-3.772, -1.176, 15.382], [-1.914, -4.153, 15.448], [-8.86, -8.535, 15.437], [-6.579, -7.098, 15.48], [-5.968, -2.73, 15.498], [-4.258, -5.634, 15.544], [-4.504, -7.87, 17.003], [-6.8, -9.332, 16.957], [-5.881, -0.394, 16.899], [-3.955, -3.386, 16.996], [-1.719, -1.862, 16.918], [-6.295, -4.907, 17.035], [-2.201, -6.375, 17.028], [-4.246, -5.648, 18.524], [-6.53, -7.141, 18.539], [-8.813, -8.608, 18.547], [-3.797, -1.133, 18.475], [-4.715, -10.064, 18.487], [-6.059, -2.617, 18.464], [-1.959, -4.128, 18.475], [-4.506, -7.873, 20.075], [-6.775, -9.329, 20.11], [-5.818, -0.396, 20.066], [-4.031, -3.399, 19.947], [-1.682, -1.892, 19.973], [-6.314, -4.868, 19.983], [-2.225, -6.381, 20.03]]}, "structure_relaxed_in_r2scan": {"lattice_angstrom": [[-6.377, 0.0, 0.0], [-3.188, -10.388, 0.0], [-0.906, -1.105, 37.022]], "species": ["Au", "Au", "Au", "Au", "Au", "Au", "Au", "Cu", "Cu", "Cu", "Cu", "Cu", "Cu", "Cu", "Au", "Au", "Au", "Au", "Au", "Au", "Au", "Cu", "Ga", "N", "Ga", "N", "Ga", "N", "Ga", "N", "Ga", "N", "N", "N", "Ga", "Ga", "N", "Ga", "N", "Ga", "Ga", "Ga", "Ga", "N", "N", "N", "N", "N", "N", "N", "Ga", "Ga", "Ga", "Ga", "Ga", "N", "Ga", "N", "Ga", "N", "Ga", "N", "Ga", "N", "Ga", "N", "Ga", "N", "Ga", "N", "Ga", "N", "Ga", "N", "Ga", "N", "Ga", "N", "Ga", "N", "Ga", "N", "Ga", "N", "Ga", "N", "Ga", "N", "Ga", "N", "Ga", "N", "Ga", "N", "Ga", "N", "Ga", "N", "Ga", "N", "Ga", "N", "Ga", "N", "Ga", "N", "Ga", "N", "Ga", "N", "Ga", "N", "Ga", "N", "Ga", "N", "Ga", "N", "Ga", "Ga", "Ga", "Ga", "N", "N", "N", "N", "N", "N", "N", "Ga", "Ga", "Ga", "N", "Ga", "Ga", "N", "Ga", "Ga", "N", "N", "N", "Ga", "N", "Ga", "N", "Ga", "N", "Ga", "N", "Ga", "Cu", "Au", "Au", "Au", "Au", "Au", "Au", "Au", "Cu", "Cu", "Cu", "Cu", "Cu", "Cu", "Cu", "Au", "Au", "Au", "Au", "Au", "Au", "Au", "Cu", "Cu", "Cu", "Cu", "Cu", "Cu", "Cu", "Au", "Au", "Au", "Au", "Au", "Au", "Au", "Cu", "Cu", "Cu", "Cu", "Cu", "Cu", "Cu"], "cartesian_positions_angstrom": [[-1.095, -3.015, -15.601], [-2.771, -0.168, -15.524], [-3.403, -4.496, -15.52], [-5.67, -5.944, -15.451], [-5.115, -1.56, -15.489], [-3.756, -9.01, -15.398], [-7.992, -7.357, -15.296], [-7.966, -9.743, -14.078], [-5.84, -8.169, -14.058], [-5.489, -3.615, -13.99], [-3.023, -2.328, -13.942], [-7.851, -5.088, -13.929], [-0.743, -1.097, -13.89], [-3.697, -6.803, -13.76], [-2.745, 0.038, -12.554], [-5.873, -5.652, -12.497], [-3.49, -4.459, -12.379], [-7.806, -7.639, -12.318], [-4.977, -1.721, -12.298], [-3.261, -9.669, -12.193], [-1.109, -3.19, -12.078], [-5.034, -7.938, -11.747], [-7.96, -5.187, -10.114], [-1.56, -1.969, -10.094], [-1.598, -0.05, -10.124], [-7.976, -7.099, -10.089], [-4.762, -5.232, -10.097], [-4.773, -1.908, -10.027], [-4.805, -0.022, -9.997], [-4.79, -7.143, -9.996], [-3.161, -2.585, -9.252], [-6.356, -4.541, -9.205], [-6.379, -9.728, -9.199], [-3.178, -4.537, -9.197], [-6.362, -2.586, -9.205], [-3.176, -7.774, -9.211], [-3.211, -9.727, -9.156], [-6.404, -7.769, -9.191], [-3.18, -1.959, -7.362], [-6.373, -5.198, -7.353], [-3.182, -5.199, -7.349], [-3.188, -0.01, -7.347], [-6.384, -0.012, -7.322], [-6.37, -1.959, -7.335], [-3.182, -7.148, -7.341], [-6.388, -7.148, -7.332], [-4.778, -4.553, -6.44], [-1.589, -4.551, -6.439], [-7.97, -9.747, -6.432], [-4.79, -9.743, -6.431], [-4.771, -2.595, -6.444], [-1.593, -2.595, -6.442], [-4.783, -7.786, -6.443], [-7.975, -7.79, -6.426], [-1.594, -5.193, -4.599], [-7.972, -7.147, -4.588], [-4.782, -5.194, -4.6], [-4.783, -7.15, -4.596], [-7.97, -10.391, -4.595], [-4.78, -1.957, -4.596], [-4.785, -10.39, -4.594], [-1.594, -1.956, -4.595], [-3.188, -7.789, -3.682], [-3.188, -9.746, -3.682], [-6.377, -7.789, -3.682], [-6.377, -9.746, -3.682], [-6.377, -2.595, -3.682], [-6.377, -4.552, -3.682], [-3.188, -2.595, -3.682], [-3.188, -4.552, -3.682], [-6.377, -5.192, -1.841], [-6.377, -7.148, -1.841], [-3.188, -5.192, -1.841], [-3.188, -7.148, -1.841], [-6.377, -10.386, -1.841], [-3.188, -1.955, -1.841], [-3.188, -10.386, -1.841], [-6.377, -1.955, -1.841], [-7.971, -7.789, -0.92], [-7.971, -9.746, -0.92], [-4.783, -7.789, -0.92], [-4.783, -9.746, -0.92], [-4.783, -2.595, -0.92], [-4.783, -4.552, -0.92], [-1.594, -2.595, -0.92], [-1.594, -4.552, -0.92], [-4.783, -5.192, 0.92], [-4.783, -7.148, 0.92], [-1.594, -5.192, 0.92], [-7.971, -7.148, 0.92], [-4.783, -10.386, 0.92], [-1.594, -1.955, 0.92], [-7.971, -10.386, 0.92], [-4.783, -1.955, 0.92], [-6.377, -7.789, 1.841], [-6.377, -9.746, 1.841], [-3.188, -7.789, 1.841], [-3.188, -9.746, 1.841], [-3.188, -2.595, 1.841], [-3.188, -4.552, 1.841], [-6.377, -2.595, 1.841], [-6.377, -4.552, 1.841], [-3.188, -5.192, 3.682], [-3.188, -7.148, 3.682], [-6.377, -5.192, 3.682], [-6.377, -7.148, 3.682], [-3.188, -10.386, 3.682], [-6.377, -1.955, 3.682], [-6.377, -10.386, 3.682], [-3.188, -1.955, 3.682], [-4.782, -7.79, 4.597], [-4.783, -9.744, 4.587], [-7.971, -7.791, 4.6], [-7.971, -9.746, 4.595], [-1.593, -2.6, 4.595], [-1.592, -4.554, 4.596], [-4.785, -2.598, 4.594], [-4.783, -4.552, 4.595], [-1.597, 0.001, 6.425], [-4.782, 0.006, 6.441], [-4.781, -5.191, 6.442], [-7.959, -5.192, 6.445], [-4.79, -1.951, 6.43], [-1.592, -1.956, 6.432], [-4.776, -7.147, 6.435], [-7.966, -7.15, 6.44], [-3.199, -9.744, 7.328], [-6.369, -9.745, 7.339], [-3.182, -4.555, 7.336], [-3.196, -2.607, 7.323], [-6.375, -2.606, 7.348], [-6.368, -7.795, 7.346], [-6.367, -4.555, 7.362], [-3.186, -7.793, 7.352], [-0.026, 0.022, 9.187], [-3.214, -1.937, 9.157], [-3.173, 0.017, 9.207], [-3.172, -5.183, 9.205], [-6.364, -7.134, 9.191], [-6.38, -1.936, 9.201], [-3.172, -7.137, 9.202], [-6.35, -5.182, 9.25], [-7.976, -9.737, 9.987], [-1.619, -2.623, 9.991], [-1.582, -4.507, 10.03], [-7.951, -7.828, 10.081], [-4.785, -9.697, 10.085], [-4.789, -2.646, 10.129], [-4.747, -4.566, 10.096], [-4.773, -7.779, 10.129], [-5.035, -0.12, 11.743], [-4.303, -5.759, 12.081], [-3.273, -1.854, 12.204], [-1.808, -4.287, 12.312], [-4.646, -10.204, 12.314], [-6.678, -7.042, 12.356], [-2.697, -8.23, 12.474], [-5.936, -2.534, 12.558], [-6.896, -9.378, 13.759], [-3.94, -3.68, 13.894], [-4.674, -7.694, 13.902], [-6.204, -4.908, 13.94], [-2.28, -6.215, 13.977], [-5.854, -0.354, 14.051], [-1.596, -1.925, 14.084], [-4.814, -9.936, 15.297], [-3.777, -1.178, 15.411], [-1.921, -4.151, 15.476], [-8.862, -8.519, 15.448], [-6.584, -7.082, 15.508], [-5.966, -2.733, 15.511], [-4.26, -5.633, 15.571], [-4.502, -7.874, 17.005], [-6.793, -9.325, 16.954], [-5.889, -0.394, 16.89], [-3.96, -3.366, 17.018], [-1.722, -1.852, 16.917], [-6.301, -4.905, 17.073], [-2.197, -6.387, 17.056], [-4.247, -5.651, 18.512], [-6.522, -7.166, 18.565], [-8.8, -8.636, 18.553], [-3.812, -1.105, 18.482], [-4.716, -10.055, 18.48], [-6.071, -2.6, 18.47], [-1.964, -4.12, 18.478], [-4.489, -7.885, 20.069], [-6.773, -9.342, 20.142], [-5.819, -0.394, 20.099], [-4.04, -3.394, 19.916], [-1.681, -1.868, 19.959], [-6.311, -4.868, 19.97], [-2.23, -6.389, 20.022]]}}], "notes_on_the_results": {"notes": ["the search could add or remove atoms at the chemical potentials given, as if from a reservoir, and the interface energy includes what that gained; had the two crystals been their only source, with pure elements left over, the same cells would give 1.65 J/m², or less if those elements reacted in turn"]}, "run_times": ["structure search with the learned potential PET-MAD, 4 runs (100 to 196 atoms): 352 to 1,105 s each on 16 vCPUs (AMD EPYC, Intel Xeon).", "r²SCAN relaxation in our DFT code, 4 runs (100 to 196 atoms): 219 to 659 s each on 16 vCPUs (AMD EPYC).", "r²SCAN single point in our DFT code (196 atoms): 1,134 s on 16 vCPUs (AMD EPYC).", "r²SCAN single point in our DFT code, 3 runs (100 to 193 atoms): 188 to 513 s each on 16 vCPUs (AMD EPYC, Intel Xeon)."]}